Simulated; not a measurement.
{"formula": "LaInSn6", "space_group": "P4/mmm", "property": "relaxed structure and formation energy", "method": {"name": "r²SCAN", "program": "dft", "known_error": "On alloys and other crystals with few anions or none in our tests, it missed measured formation enthalpies by 0.05 eV per atom and volumes by 1.5% on average. Its competing phases and elements may have used any of our builds. Put on one zero, their energies agreed within 0.13 meV per atom in nine of ten, but about one magnetic run in fifty ended in another state."}, "notes": ["A learned potential took the relaxation's first steps, and DFT finished it. No distortion of lower symmetry was looked for, except any that an order of spins or orbitals brings, so the crystal may be unstable against one.", "The values with spin–orbit coupling rest on a further run, with no atom moved. All the others leave it out.", "The hull is built from a list of measured and predicted phases of these elements, in the same method. Most of those were relaxed by a learned potential and then loosely by DFT, which in a few left the potential's cell as it was.", "The states at the Fermi level are averaged over about 0.1 eV.", "A label such as Sn1 counts that element's sites, in the structure's order.", "The formation energy is relative to double hcp La, tetragonal In and grey Sn.", "Our list of phases has no other structure of this formula, so none was compared.", "r²SCAN puts grey tin, the reference for Sn, about 0.1 eV per atom too far below white tin, the metal (against the real difference in Mehl et al., arXiv:2010.07168). So a metal's formation energy can be about 0.1 eV too high for each Sn atom, as our fit to measured intermetallics also finds, with a wide scatter. That changes its energy above the hull only where elemental Sn is a competing phase."], "values": {"formation_energy_eV_per_atom": -0.179, "energy_above_hull_meV_per_atom": 119, "cohesive_energy_eV_per_atom": 3.42, "band_gap_eV": 0.0, "states_at_fermi_level_per_eV_per_atom": 0.37, "unenhanced_sommerfeld_coefficient_mJ_per_K2_per_mol_of_atoms": 0.87, "density_g_per_cm3": 7.34, "volume_Å3_per_atom": 27.32, "magnetic_order": "none", "formation_energy_with_spin_orbit_eV_per_atom": -0.177, "band_gap_with_spin_orbit_eV": 0.0, "states_at_fermi_level_with_spin_orbit_per_eV_per_atom": 0.36, "dimensions_of_bonding": 3, "is_polar": false, "nearest_neighbours_Å": {"Sn–Sn": 3.22, "In–Sn": 3.24, "La–Sn": 3.44}, "neighbours": {"La": "12 Sn (4 at 3.44 and 8 at 3.47 Å) [cuboctahedron]", "In": "12 Sn (8 at 3.24 and 4 at 3.44 Å) [cuboctahedron]", "Sn1": "8 Sn at 3.36 Å, 2 La at 3.44 Å and 2 In at 3.44 Å", "Sn2": "8 Sn (2 at 3.22, 4 at 3.36 and 2 at 3.67 Å), 2 In at 3.24 Å and 2 La at 3.47 Å"}, "lowest_mixture_of_other_formulas": [{"formula": "LaInSn2", "space_group": "P4/mmm", "share_of_atoms": 0.5, "formation_energy_eV_per_atom": -0.595, "structure_is_from": "OQMD"}, {"formula": "Sn", "share_of_atoms": 0.5}], "energy_above_that_mixture_meV_per_atom": 119}, "structure": {"cell": {"a": 6.889, "c": 4.605}, "sites": [["La", "1a", 0, 0, 0], ["In", "1c", 0.5, 0.5, 0], ["Sn", "2f", 0, 0.5, 0], ["Sn", "4k", 0.2665, 0.2665, 0.5]], "relaxed_in": "r²SCAN", "before_relaxation": {"source": "a calculated one from the Alexandria database", "space_group": "P4/mmm", "cell": {"a": 6.815, "c": 4.75}, "sites": [["La", "1a", 0, 0, 0], ["In", "1c", 0.5, 0.5, 0], ["Sn", "2f", 0, 0.5, 0], ["Sn", "4k", 0.2617, 0.2617, 0.5]]}}, "notes_on_the_results": {"notes": ["No moments survive from a start with parallel spins."]}, "run_times": {"relaxation_and_ground_state": ["The learned potential PET-MAD, first guess at the structure, which DFT may not use (8 atoms): 10 s on 4 vCPUs (AMD EPYC).", "r²SCAN single point, 4 runs (8 atoms): from 7 s (144 k-points, light settings) to 15 s (400 k-points) on 4 vCPUs (AMD EPYC), summing to 44 s.", "r²SCAN relaxation (8 atoms, 160 k-points, 9 steps): 25 s on 4 vCPUs (AMD EPYC).", "r²SCAN relaxation (8 atoms, 400 k-points, 4 steps): 10 s on 16 vCPUs (AMD EPYC).", "r²SCAN single point with band energies (8 atoms, 192 k-points, bands at 128 k-points): 8 s on 16 vCPUs (AMD EPYC).", "r²SCAN single point with density of states (8 atoms, 108 k-points, 864-point k-mesh for the density of states): 19 s on 4 vCPUs (AMD EPYC).", "r²SCAN+SOC single point with density of states (8 atoms, 108 k-points, 864-point k-mesh for the density of states): 22 s on 16 vCPUs (AMD EPYC).", "Together these used 17 vCPU-minutes."]}}